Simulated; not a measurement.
{"formula": "Na2MoO3(SeO3)", "space_group": "P2_13", "property": "effective masses", "method": {"name": "r²SCAN without spin–orbit coupling or phonons, as the bare bands' conductivity masses, averaged over each edge's carriers at 300 K", "program": "The DFT code and BoltzTraP2 26.3.1"}, "notes": ["The distance to the next band is the least at one k-point, among the states within 0.1 eV of the edge.", "The remaining notes are on the crystal's structure and ground state.", "In a wide-gap oxide of Ti, V, Nb, Ta, Mo or W, the gap in r²SCAN is typically 0 to 15% below the measured edge of absorption, by our tests."], "caution": "Some of these results are doubtful; see the notes after them.", "values": {"electron_mass_mₑ": 11, "electron_density_of_states_mass_mₑ": 10, "effective_density_of_conduction_states_at_300_K_per_cm3": 8.2e+20, "conduction_bottom_at": "Γ", "distance_to_the_next_conduction_band_eV": 0.0, "hole_mass_mₑ": 17, "hole_density_of_states_mass_mₑ": 24, "effective_density_of_valence_states_at_300_K_per_cm3": 3e+21, "valence_top_at": "X", "distance_to_the_next_valence_band_eV": 0.0}, "structure": {"cell": {"a": 8.339}, "sites": [["Na", "4a", 0.2523, 0.2523, 0.2523], ["Na", "4a", 0.467, 0.467, 0.467], ["Mo", "4a", 0.008, 0.008, 0.008], ["Se", "4a", 0.6732, 0.6732, 0.6732], ["O", "12b", 0.0046, 0.2558, 0.0999], ["O", "12b", 0.0136, 0.5778, 0.6893]], "relaxed_in": "r²SCAN", "starting_structure": "a measured one from the Crystallography Open Database"}, "ground_state": {"method": "r²SCAN", "program": "dft", "energy_above_hull_meV_per_atom": 0, "magnetic_order": "none"}, "notes_on_the_results": {"notes": ["Two bands meet at the valence top, to within 5 meV."], "on_the_method": {"known_error": "We have no test on bands as narrow as its electrons' and holes', whose masses depend strongly on the functional, and whose real carriers often hop as small polarons."}}, "run_times": {"this_property": ["r²SCAN single point with band energies, 5 runs (40 atoms, 3×3×3 k-mesh): from 15 s (bands at 11 k-points) to 2.7 min (bands at 320 k-points) on 16 vCPUs (AMD EPYC), summing to 7.2 min.", "r²SCAN single point with band energies (40 atoms, 3×3×3 k-mesh, bands at 1 k-point): 18 s on 4 vCPUs (AMD EPYC).", "BoltzTraP2, band interpolation and Boltzmann transport (40 atoms, 24 bands, 128 irreducible k-points): 5 s on 4 vCPUs (AMD EPYC).", "Together these used 1.9 vCPU-hours."]}}